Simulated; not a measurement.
{"formula": "Rb2Eu2BiSb", "space_group": "P4mm", "property": "magnetic ordering temperature, exchange couplings and magnons", "method": {"name": "r²SCAN+U (U = 5.4 eV on Eu) linear response, with a classical Monte Carlo", "program": "The DFT code and UppASD 6.0.2", "known_error": "It gave 0.5 to 2.9 times the measured one, and came within a quarter for none."}, "notes": ["These values belong to the calculated collinear order, which may well not be the real one, and another order would have others.", "The spins are turned slightly, with all the electrons free to relax, and the energy is mapped on E = −Σ J e·e over pairs of unit vectors, so a positive J favours parallel spins.", "The model leaves out anisotropy, which can hold a collinear order against a small gain.", "The Curie–Weiss temperature is much rougher than an ordering temperature, and can have the wrong sign where couplings compete.", "A coupling's neighbours are the number of such pairs that an atom of its first site has, on average.", "With the same couplings, quantum spins S would have mean-field and Curie–Weiss temperatures (S + 1)/S times as large as these classical ones.", "The model leaves out the spins' dipolar energy, which matters where they order at a few kelvin.", "With a U the couplings and magnons may still be too strong. Classical spins order too low, which can hide that in the temperature.", "The values leave out spin–orbit coupling.", "The remaining notes are on the crystal's structure and ground state.", "r²SCAN can make the volume of a compound of divalent Eu 5% too small.", "r²SCAN puts europium's filled 4f states too high, so the real gap may be much wider than r²SCAN's.", "The ground state's two gaps alone don't show whether spin–orbit coupling has inverted the bands.", "With spin–orbit coupling a gap in r²SCAN+rVV10 is usually too narrow, unless the bands are inverted, so it needn't be nearer the real one than the gap without.", "r²SCAN+rVV10 can choose the wrong magnetic order, or give one to a crystal that really has none."], "caution": "Some of these results are doubtful; see the notes after them.", "values": {"curie_temperature_K": null, "mean_field_temperature_K": null, "curie_weiss_temperature_K": -14, "model_keeps_the_order": false, "magnon_bandwidth_meV": null, "mean_spins_with_what_they_induce_μB": {"Eu": 7.0}, "chief_couplings": [{"pair": "Eu–Eu", "distance_Å": 3.89, "neighbours": 4, "J_meV": 0.96}, {"pair": "Eu–Eu", "distance_Å": 5.51, "neighbours": 4, "J_meV": -1.84}, {"pair": "Eu–Eu", "distance_Å": 8.67, "neighbours": 2, "J_meV": 0.02}, {"pair": "Eu–Eu", "distance_Å": 11.01, "neighbours": 2, "J_meV": -0.21}, {"pair": "Eu–Eu", "distance_Å": 11.01, "neighbours": 2, "J_meV": -0.13}]}, "structure": {"cell": {"a": 5.506, "c": 8.667}, "sites": [["Rb", "1a", 0, 0, 0], ["Rb", "1b", 0.5, 0.5, 0.2634], ["Eu", "2c", 0.5, 0, 0.637], ["Bi", "1a", 0, 0, 0.4249], ["Sb", "1b", 0.5, 0.5, 0.8379]], "relaxed_in": "r²SCAN+rVV10", "starting_structure": "a calculated one from the Open Quantum Materials Database"}, "ground_state": {"method": "r²SCAN+rVV10", "program": "dft", "energy_above_hull_meV_per_atom": 31, "magnetic_order": "ferromagnetic", "kind_of_order_is_decided_in_this_method": false}, "notes_on_the_results": {"notes": ["Europium's couplings are weak, so they can be sensitive to the PAW data, to the U, and to the orbitals on which that acts, which here are orthogonalised pseudo-atomic ones.", "In this calculation it is an insulator.", "All of one atom's couplings add up to: Eu −3.74 meV. The model fades them out between 7 and 14 Å, and each sum is of the faded ones, though the chief couplings are given whole.", "Cooled in UppASD, the model ends in a spiral or canted state, 5.5 meV per spin below this order. In that state the Eu–Eu pairs at 3.89 Å that are parallel in this order have a mean cosine of 0.00, and the Eu–Eu pairs at 5.51 Å that are parallel in this order have a mean cosine of −1.00.", "In a classical Monte Carlo (UppASD) the cooled state orders at 12 K, against 28 K in mean field. Since that state isn't the collinear order that was calculated, neither of its temperatures is given as a value. Couplings from small turns may not hold so far from the calculated order, so they suggest only that turning some spins would lower it. In one direction its order has next to no stiffness, since its layers or chains are hardly coupled or since couplings cancel, and a lone layer or chain of such spins never quite orders. So the Monte Carlo's figure is only an estimate: the temperature at which the order spreads across the finite sample that was simulated, or across one of its layers. Whether and where the real crystal orders would depend on its anisotropy and on quantum fluctuations, which are left out.", "The response is on a k-mesh of 64 points, with a smearing of 0.05 eV.", "The remaining notes are on the crystal's structure and ground state.", "The magnetic order is undecided, since the lowest states are too close to rank with confidence.", "The gap depends on the order: in r²SCAN+rVV10 and on the same k-points, another state, with opposed spins and no net moment, has a gap that is 0.11 eV wider."]}, "run_times": {"this_property": ["r²SCAN+U single point (6 atoms, 75 k-points, spin-polarised, light settings): 24 s on 4 vCPUs (Intel Xeon).", "r²SCAN+U single point with exchange couplings (6 atoms, 64 k-points, spin-polarised): 3.4 min on 8 vCPUs (Intel Xeon).", "UppASD, classical Heisenberg Monte Carlo temperature scan with the model's ground state (2 spins and 78 couplings per cell, supercells of some thousands of spins): 3.8 min on 2 vCPUs (AMD EPYC).", "Together these used 37 vCPU-minutes."]}}